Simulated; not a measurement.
{"formula": "C15H22AlNO", "space_group": "P-1", "property": "band gap under pressure", "method": {"name": "r²SCAN+rVV10, from cells of slightly less and more volume with the shape and atoms relaxed, at 0 K", "program": "dft", "known_error": "In our tests of r²SCAN on nine mostly stiff crystals without moments, the gap's dE/d ln V was on average 1.0 eV from the measured one and its dE/dP 7 meV per GPa, though a soft crystal's error per GPa can be many times that."}, "notes": ["Its molecules, chains or layers are only weakly bound to one another, so the modulus, and any slope per GPa, is rough.", "The remaining notes are on the crystal's structure and ground state.", "In a crystal of molecules, the gap in r²SCAN+rVV10 was typically 35 to 45% narrower than by G₀W₀ in our tests."], "values": {"gap_slope_with_pressure_meV_per_GPa": -107, "gap_slope_with_log_volume_eV": 1.12, "least_direct_gap_slope_with_log_volume_eV": 1.02, "hydrostatic_bulk_modulus_GPa": 10.4}, "structure": {"cell": {"a": 7.658, "b": 7.877, "c": 12.502, "alpha": 71.16, "beta": 86.02, "gamma": 82.74}, "sites": [["N", "2i", 0.2462, 0.4795, 0.4999], ["H", "2i", -0.0241, 0.7443, 0.8422], ["H", "2i", 0.0582, 0.0185, 0.2016], ["H", "2i", 0.0348, 0.2089, 0.5589], ["H", "2i", 0.0665, 0.8714, 0.7118], ["H", "2i", 0.0671, 0.3987, 0.9318], ["H", "2i", 0.1125, 0.1312, 0.4436], ["H", "2i", 0.0991, 0.2712, 0.7333], ["H", "2i", 0.1599, 0.3662, 0.2728], ["H", "2i", 0.1813, 0.5501, 0.7413], ["H", "2i", 0.21, 0.1051, 0.0374], ["H", "2i", 0.2338, 0.789, 0.5637], ["H", "2i", 0.255, 0.1178, 0.5524], ["H", "2i", 0.2697, 0.4598, 0.9616], ["H", "2i", 0.3286, 0.2331, 0.7029], ["H", "2i", 0.3445, 0.8501, 0.2894], ["H", "2i", 0.3987, 0.4547, 0.7789], ["H", "2i", 0.4207, 0.1647, 0.9749], ["H", "2i", 0.4128, 0.8633, 0.4701], ["H", "2i", 0.4394, 0.6579, 0.5845], ["H", "2i", 0.4095, 0.1196, 0.1773], ["H", "2i", 0.4784, 0.8518, 0.7124], ["H", "2i", 0.5265, 0.6693, 0.8352], ["Al", "2i", 0.2554, 0.8722, 0.876], ["C", "2i", 0.0396, 0.8667, 0.7999], ["C", "2i", 0.1465, 0.2001, 0.5009], ["C", "2i", 0.1978, 0.4483, 0.3201], ["C", "2i", 0.1977, 0.3842, 0.4376], ["C", "2i", 0.21, 0.3816, 0.9188], ["C", "2i", 0.2309, 0.2647, 0.7631], ["C", "2i", 0.2502, 0.6196, 0.2636], ["C", "2i", 0.2504, 0.6926, 0.144], ["C", "2i", 0.2497, 0.759, 0.041], ["C", "2i", 0.2604, 0.4309, 0.7928], ["C", "2i", 0.2789, 0.1843, 0.9626], ["C", "2i", 0.2986, 0.6426, 0.4466], ["C", "2i", 0.3026, 0.7173, 0.3295], ["C", "2i", 0.3502, 0.7444, 0.5198], ["C", "2i", 0.4836, 0.8145, 0.8047], ["O", "2i", 0.2469, 0.1159, 0.8705]], "relaxed_in": "r²SCAN+rVV10", "starting_structure": "a measured one from the Crystallography Open Database"}, "ground_state": {"method": "r²SCAN+rVV10", "program": "dft", "energy_above_hull_meV_per_atom": 244, "band_gap_eV": 3.22, "magnetic_order": "none"}, "notes_on_the_results": {"notes": ["With 2% less and more volume (steps of 0.02 in ln V), and the shape and atoms relaxed, the pressure changes by +0.23 and −0.19 GPa, which is a bulk modulus of 10.4 GPa. Each 1% of volume changes a by 0.54%, b by 0.29% and c by 0.17%, and the angles too.", "The r²SCAN+rVV10 gap changes by −22 meV when squeezed and by +22 meV when stretched, so dE/d ln V is 1.12 eV and dE/dP is −107.5 meV per GPa.", "The least direct gap changes by −20 meV when squeezed and by +20 meV when stretched, so its dE/d ln V is 1.02 eV and its dE/dP is −98.3 meV per GPa.", "The remaining notes are on the crystal's structure and ground state.", "Its volume ends 7% smaller than in the measured structure from which it began. The calculation leaves out thermal and zero-point expansion."]}, "run_times": {"this_property": ["r²SCAN+rVV10 relaxation in a fixed cell, 11 runs (80 atoms, 72 k-points): from 70 s (1 step) to 4.8 min (11 steps) on 16 vCPUs, summing to 30 min.", "r²SCAN+rVV10 single point with band energies, 3 runs (80 atoms, 18 k-points, bands at 37 k-points): 21 to 33 s each on 16 vCPUs (Intel Xeon), summing to 80 s.", "Together these used 8.4 vCPU-hours."]}}